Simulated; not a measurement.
{"material": "NiZn", "structure_type": "space group P4/mmm", "space_group": "P4/mmm (123)", "method": "Plane-wave PAW DFT, on a perfect, fully ordered crystal. r²SCAN, PBEsol and RPBE each relaxed it at 0 K within its space group, and searched its primitive cell for a lower electronic or magnetic state. Each keeps its own lattice. The main method is r²SCAN, whose lattice and moments any further method takes, with no such search. Spin–orbit coupling is left out unless it's named. Each film or square line is a flawless single crystal at 295 K, with the bulk's bands, and with walls that are assumed to scatter every electron diffusely. Grain boundaries, liners, surface states and confinement are left out, so the narrowest widths only show that model's limit. It's solved in the relaxation-time approximation, in which each state takes the transport time of the nearest patch of the Fermi surface in the bulk's full Boltzmann solution for scattering by phonons. A mean is over 192 evenly spread orientations, as for long grains in series.", "lab_check": "This model passed its lab check on elemental metals' films. With diffuse faces the main method differed from 16 measured rises in resistivity of thin single-crystal films, of 6 elemental metals and nearly all from one laboratory, by 39% on average (12 too low), where our limit for passing is 50%, and gave about half of the one magnet's. It differed from 12 less certain values by a factor of 1.5 on average. An earlier study of this model missed a stricter limit on more films. Lines are unchecked. No compound has a firm check.", "conventional_cell_by_method": {"r²SCAN": {"a_A": 2.6906, "c_A": 3.1927}, "PBEsol": {"a_A": 2.6657, "c_A": 3.2287}, "RPBE": {"a_A": 2.7431, "c_A": 3.3174}}, "primitive_cell_in_r²SCAN": {"vectors_A": [[2.6906, 0.0, 0.0], [0.0, 2.6906, 0.0], [0.0, 0.0, 3.1927]], "fractional_sites": [["Ni", 0.0, 0.0, 0.0], ["Zn", 0.5, 0.5, 0.5]]}, "largest_difference_from_a_fuller_solution_on_the_Cartesian_axes_at_5_to_20_nm_percent": {"r²SCAN": 1.3, "PBEsol": 1.3, "RPBE": 1.6}, "widths_nm": [2, 3, 4, 5, 7, 10, 15, 20, 30, 50], "mean_resistivity_uohm_cm": {"r²SCAN": {"bulk": 4.08, "film": [27.0, 20.2, 16.6, 14.4, 11.7, 9.56, 7.8, 6.89, 5.93, 5.15], "line": [60.0, 41.6, 32.3, 26.7, 20.3, 15.4, 11.6, 9.67, 7.74, 6.2]}, "PBEsol": {"bulk": 3.95, "film": [26.0, 19.5, 16.0, 13.9, 11.3, 9.22, 7.53, 6.65, 5.73, 4.98], "line": [57.7, 40.0, 31.1, 25.7, 19.5, 14.9, 11.2, 9.33, 7.47, 5.99]}, "RPBE": {"bulk": 4.68, "film": [28.5, 21.4, 17.7, 15.3, 12.5, 10.3, 8.5, 7.55, 6.57, 5.77], "line": [61.8, 43.0, 33.5, 27.8, 21.2, 16.2, 12.3, 10.4, 8.4, 6.83]}}, "least_and_most_of_the_orientations_tried_in_r²SCAN_uohm_cm": {"film": {"5 nm": [6.36, 28.7], "10 nm": [4.76, 17.1], "20 nm": [3.77, 10.9]}, "line": {"5 nm": [13.7, 43.8], "10 nm": [8.75, 24.5], "20 nm": [5.6, 14.5]}}, "by_top_face_in_r²SCAN_uohm_cm": {"(001), with the current along [100]": {"film": {"5 nm": 28.7, "10 nm": 17.1, "20 nm": 10.9}, "line": {"5 nm": 43.7, "10 nm": 24.4, "20 nm": 14.5}}, "(001), with the current at right angles to [100]": {"film": {"5 nm": 28.7, "10 nm": 17.1, "20 nm": 10.9}, "line": {"5 nm": 43.8, "10 nm": 24.5, "20 nm": 14.5}}, "(100), with the current along [010]": {"film": {"5 nm": 23.4, "10 nm": 14.5, "20 nm": 9.66}, "line": {"5 nm": 43.7, "10 nm": 24.4, "20 nm": 14.5}}, "(100), with the current at right angles to [010]": {"film": {"5 nm": 9.51, "10 nm": 6.18, "20 nm": 4.35}, "line": {"5 nm": 15.2, "10 nm": 8.93, "20 nm": 5.73}}, "(110), with the current along [001]": {"film": {"5 nm": 6.36, "10 nm": 4.76, "20 nm": 3.77}, "line": {"5 nm": 14.9, "10 nm": 8.75, "20 nm": 5.6}}, "(110), with the current at right angles to [001]": {"film": {"5 nm": 9.59, "10 nm": 7.44, "20 nm": 6.2}, "line": {"5 nm": 36.8, "10 nm": 20.5, "20 nm": 12.4}}, "(101), with the current along [010]": {"film": {"5 nm": 15.8, "10 nm": 11.2, "20 nm": 8.43}, "line": {"5 nm": 43.1, "10 nm": 24.0, "20 nm": 14.2}}, "(101), with the current at right angles to [010]": {"film": {"5 nm": 8.75, "10 nm": 6.32, "20 nm": 4.94}, "line": {"5 nm": 22.4, "10 nm": 12.9, "20 nm": 8.04}}, "(111), with the current along [1-10]": {"film": {"5 nm": 16.5, "10 nm": 10.9, "20 nm": 7.89}, "line": {"5 nm": 37.3, "10 nm": 20.9, "20 nm": 12.6}}, "(111), with the current at right angles to [1-10]": {"film": {"5 nm": 9.4, "10 nm": 6.59, "20 nm": 4.94}, "line": {"5 nm": 13.7, "10 nm": 8.85, "20 nm": 6.12}}}, "mean_resistivity_of_a_10_nm_line": {"range_across_methods_as_percent_of_their_mean": 8.9, "over_copper's_in_the_same_functional": {"r²SCAN": 1.9, "PBEsol": 1.85, "RPBE": 1.87}}, "mean_resistivity_of_a_5_nm_line": {"range_across_methods_as_percent_of_their_mean": 7.7, "over_copper's_in_the_same_functional": {"r²SCAN": 1.84, "PBEsol": 1.79, "RPBE": 1.8}}, "run_times": ["r²SCAN relaxation of the crystal, with a search for lower electronic states, in the DFT code (2 atoms): 28 s on 32 vCPUs (AMD EPYC).", "PBEsol relaxation of the crystal, with a search for lower electronic states, in the DFT code (2 atoms): 20 s on 32 vCPUs (AMD EPYC).", "RPBE relaxation of the crystal, with a search for lower electronic states, in the DFT code (2 atoms): 19 s on 32 vCPUs (AMD EPYC).", "r²SCAN phonons and phonon-limited resistivity, in the DFT code (2 atoms): 47 s on one H100.", "PBEsol phonons and phonon-limited resistivity, in the DFT code (2 atoms): 67 s on one H100.", "RPBE phonons and phonon-limited resistivity, in the DFT code (2 atoms): 32 s on one H100."]}